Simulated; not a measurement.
{"formula": "Ba4Ir3O10", "space_group": "Cmce", "property": "vacancy", "of": {"defect": "Ba vacancy", "site": ["Ba", "8f", 0, 0.0392, 0.3606], "charge": 0}, "method": {"name": "r²SCAN supercell, relaxed in a fixed cell", "program": "dft", "known_error": "In 25 pure metals the vacancy's energy was 0.3 eV from the measured one on average and up to 1.1 eV off; no alloy or metallic compound was checked, and of magnetic compounds only two oxides, whose O vacancies were 0.3 and 0.9 eV too high."}, "notes": ["It is in a ferromagnetic supercell of 102 atoms that repeats every 10.9 Å.", "In the compound the chemical potential of Ba is at most its element's, and wherever it is lower, the vacancy costs less by as much.", "An element's sites are numbered in the order in which the structure lists them.", "The values leave out spin–orbit coupling.", "The remaining notes are on the crystal's structure and ground state.", "Without a U, r²SCAN can turn an insulating oxide or halide with moments into a metal.", "r²SCAN can give a metal moments that are too large, or that the real one lacks, and can choose the wrong order."], "caution": "The crystal's structure or ground state is in some doubt; see the notes after the results.", "structure": {"cell": {"a": 5.775, "b": 13.263, "c": 13.263}, "sites": [["Ba", "8f", 0, 0.0392, 0.3606], ["Ba", "8f", 0, 0.2425, 0.1197], ["Ir", "4a", 0, 0, 0], ["Ir", "8f", 0, 0.121, 0.8514], ["O", "8e", 0.25, 0.3925, 0.25], ["O", "8f", 0, 0.0393, 0.1484], ["O", "8f", 0, 0.2309, 0.339], ["O", "16g", 0.2292, 0.1125, 0.9671]], "relaxed_in": "r²SCAN", "starting_structure": "a measured one from the Crystallography Open Database"}, "values": {"formation_energy_with_its_atom_put_in_its_element_eV": 6.22, "the_same_with_no_atom_moved_eV": 7.13, "element_as": "bcc Ba (space group Im-3m)", "change_of_net_moment_muB": 2.0}, "ground_state": {"method": "r²SCAN", "program": "dft", "energy_above_hull_meV_per_atom": 0, "magnetic_order": "ferromagnetic", "kind_of_order_is_decided_in_this_method": false}, "notes_on_the_results": {"notes": ["Of the sites that DFT relaxed, the cheapest is Ba1.", "Relaxing moves the nearest atoms: 10 O by 0.05 to 0.22 Å outwards.", "A learned potential (PET-OMat) finds the crystal itself ready to distort, which may be its own error, so DFT started from the undistorted crystal. Other minima weren't looked for, and one may be lower. Also relaxed: Ba2, 0.38 eV higher (its largest move is O's 0.34 Å). That comparison is only on the relaxation's coarser k-points.", "The remaining notes are on the crystal's structure and ground state.", "The magnetic order is undecided, since the lowest states are too close to rank with confidence.", "Spin–orbit coupling takes the ground state's density of states at the Fermi level from 0.07 to 0.32 per eV per atom.", "Spin–orbit coupling takes the ground state's largest spin moment from 0.21 to 0.11 μB."]}, "run_times": {"this_property": ["The learned potential PET-OMat, relaxations of a supercell with a vacancy (101 atoms, 2 defect positions): 1.8 min on 16 vCPUs (AMD EPYC).", "r²SCAN relaxation in a fixed cell, 3 runs (8 k-points, spin-polarised): from 3.3 min (101 atoms, 8 steps) to 7.0 min (101 atoms, 13 steps) on 16 vCPUs (AMD EPYC), summing to 14 min.", "r²SCAN single point, 6 runs (101 atoms, spin-polarised): from 75 s (8 k-points) to 7.1 min (32 k-points) on 16 vCPUs (AMD EPYC), summing to 15 min.", "r²SCAN single point (34 atoms, 24 k-points, spin-polarised): 54 s on 4 vCPUs (Intel Xeon Platinum 8488C).", "Together these used 8.3 vCPU-hours.", "Its runs, timed or not, include those on the perfect crystal, but not any shared ones behind its element's energy."]}}